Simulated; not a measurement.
{"formula": "SrPt2Sn2", "space_group": "C2/m", "property": "optical response and colour of a metal", "method": {"name": "r²SCAN", "program": "dft", "known_error": "In our tests on 21 metals, its reflectance near 633 nm missed the measured one by 4 percentage points in the median, but by 19 to 28 in copper, TiN and AuAl₂, and in an earlier test by 38 in VN."}, "notes": ["The spectrum is that of independent particles, without local fields or spin–orbit coupling. The free electrons' damping isn't calculated, but taken as 0.1 eV. The transitions between bands are smeared by 0.1 eV, and their lifetimes, which would smooth peaks and dips, are left out.", "A reflectance is a flat surface's at normal incidence, and the colour is that of its mirror reflection in daylight. They and ε are means over polarisations. The film is free-standing and has that mean ε, and the sunlight is AM1.5G. The sphere is far smaller than the wavelength, and a value for a range is a mean over photon energy. The dip is the lowest clear local minimum from 390 to 750 nm, and its place is only rough.", "The lowest plasmon is taken as the first energy at which ε₁ rises through zero with an ε₂ under 2, or under 5 if that zero is sharp. The strongest peak of energy loss can lie far higher. Over 8 eV ε₁ often grazes zero, so the plasmon can be many eV wide, and another zero could have counted. Its energy hasn't been tested against measurement."], "caution": "The crystal's structure or ground state is in some doubt; see the notes after the results.", "structure": {"cell": {"a": 6.487, "b": 7.092, "c": 5.894, "beta": 117.66}, "sites": [["Sr", "2a", 0, 0, 0], ["Pt", "4h", 0, 0.1997, 0.5], ["Sn", "4i", 0.3935, 0, 0.7071]], "relaxed_in": "r²SCAN", "starting_structure": "a calculated one from the Alexandria database"}, "values": {"unscreened_plasma_energy_of_free_electrons_eV": 4.5, "least_unscreened_plasma_energy_over_polarisations_eV": 4.25, "polarisation_of_plasmon_and_onset": "in the direction in which the crystal conducts best", "lowest_plasmon_eV": 12.61, "interband_onset_eV": null, "reflectance_percent": {"450 nm": 37, "550 nm": 56, "633 nm": 58, "650 nm": 58}, "permittivity_at_633_nm": {"ε1": -5.1, "ε2": 16}, "dip_in_reflectance": {"wavelength_nm": 440, "reflectance_percent": 37}, "interband_ε2": {"0.5 eV": 36, "0.75 eV": 35, "1 eV": 26, "1.25 eV": 23, "1.5 eV": 20, "2 eV": 16, "3 eV": 8.0, "5 eV": 6.3}, "plasmonic_quality_−ε1/ε2_at_633_nm": 0.31, "colour_CIELAB": {"L*": 79, "a*": -1, "b*": 18, "C*": 18}, "sunlight_absorbed_by_an_opaque_piece_percent": 43, "daylight_through_a_10_nm_film_percent": 35, "width_of_hyperbolic_range_eV": 0.0, "absorption_of_a_small_sphere_in_water_um2_per_um3": {"400 to 700 nm": 24, "700 to 1350 nm": 6.5}, "mean_interband_ε2_from_800_to_2500_nm": 28}, "ground_state": {"method": "r²SCAN", "program": "dft", "energy_above_hull_meV_per_atom": 62, "magnetic_order": "none"}, "notes_on_the_results": {"notes": ["The free electrons' plasma energy is 4.50 eV (4.8 at 42° from c, 4.4 along b and 4.3 at 14° from a). The plasmon is given for light polarised in the direction in which the crystal conducts best. That polarisation's ε₁ first rises through zero at 2.59 eV, but with an ε₂ of 4.0 that is too damped to count as a plasmon. With such a loss a zero counts only if its width is under a fifth of its energy, and this one's width is 0.83 eV. The lowest zero that is sharp, or has little loss, is the plasmon at 12.61 eV.", "Up to 8 eV, the mean ε₂ of the transitions between bands has a local peak of 38 at 0.6 eV. For light polarised in the direction in which the crystal conducts best, the ε₂ of the transitions between bands is already over 1 at 0.3 eV, the lowest energy that is looked at, so no onset is given. A clear window, in which it stays under 1 just above the plasmon, is looked for only where the plasmon lies under 5 eV.", "At 633 nm, depending on the polarisation, the reflectance runs from 55 to 62%, a contrast of 7 points.", "Between 0.5 and 5 eV, a small sphere of it in water absorbs with its most prominent peak at 2.44 eV, where its cross-section for each volume is 33 μm² per μm³ and ε is −1.5 + 4.3i for the polarisation that absorbs most. By 5 eV that cross-section has risen further, to 67. The sphere's plasmon needs ε₁ near −3.5 and a small ε₂.", "From 2.59 eV to 6.21 eV, ε₁ is negative for one polarisation and positive for another, and that is the widest of several such stretches. But to count as hyperbolic it has to be larger in size than ε₂ in both, and no such range is 0.05 eV wide. Within that stretch it comes nearest at 3.04 eV, where ε is −3.4 + 9.3i at 13° from a and 3.4 + 5.4i at 41° from c.", "The remaining notes are on the crystal's structure and ground state.", "The crystal lies 62 meV per atom above another structure of this formula, one from OQMD in space group P2_1/m."]}, "run_times": {"this_property": ["r²SCAN single point with independent-particle optics (5 atoms, 504 k-points, 252-point k-mesh for the optics, 89 bands, k·p interpolation between the k-points): 1.9 min on 4 vCPUs (Intel Xeon)."]}}